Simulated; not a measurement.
{"formula": "Sn2O(CN2)", "space_group": "Pccn", "property": "point defect", "of": {"defect": "O vacancy"}, "method": {"name": "r²SCAN supercell at one k-point, searched from several starting structures in PBEsol, corrected for its size, and set against HSE06's band edges", "program": "VASP 6.6.1, with our DFT code for the band edges and the permittivity, and pydefect 0.10.1 for the correction", "known_error": "Seven anion vacancies' levels were 0.6 eV from measured ones on average; formation energies were 0.5 eV off for Schottky and Frenkel pairs, nearly all in halides, and a like calculation of neutral oxygen vacancies was 0.8 eV off."}, "notes": ["Charges from +2 to 0 were calculated, in a supercell of 96 atoms whose images lie 11.1 Å apart. There, at one mean-value k-point, away from Γ, VASP relaxed seven defect structures with PBEsol, and then, with r²SCAN, the best at each charge that the defect held. A relaxation stops, often at its first step in the second functional, once it is predicted to gain under 4 meV more in the first or 8 meV in the second, and that gain is counted. One that runs out of steps may have up to 50 meV left. The size correction (after Kumagai and Oba) uses a static permittivity of 12 to 69 by axis.", "The remaining notes are on the crystal's structure and ground state.", "The gap in r²SCAN is typically 20 to 30% too narrow, by our tests."], "caution": "Some of these results are doubtful; see the notes after them.", "values": {"host_band_gap_eV": 2.0, "stable_charges": [2, 1, 0], "further_charges_may_be_stable": true, "transition_levels": [{"charges": "+2/+1", "above_valence_band_eV": 0.4, "below_conduction_band_eV": 1.6}, {"charges": "+1/0", "above_valence_band_eV": 0.58, "below_conduction_band_eV": 1.42}], "formation_energy_with_fermi_level_at_valence_band_top_eV": {"+2": 0.47, "+1": 0.87, "0": 1.45}, "formation_energy_with_fermi_level_in_mid_gap_eV": 1.45, "growth_for_these_energies": {"chemical_potentials_from_elements_at_0_K_eV": {"O": -2.8}, "in_equilibrium_with": ["the phases into which the crystal would decompose, in its place", "elemental Sn", "solid SnO₂ from the Materials Project"]}, "unpaired_electrons": {"+2": 0, "+1": 1, "0": 0}, "capture_of_a_carrier": {"charge_before": 1, "captures": "electron", "zero_phonon_line_eV": 1.42, "relaxation_energy_eV": 0.53, "mean_phonon_energy_meV": 63, "huang_rhys_factor": null, "classical_barrier_to_nonradiative_capture_eV": 0.37, "emission_peak_if_radiative_eV": 0.89, "emission_width_at_300_K_eV": 0.47}}, "structure": {"cell": {"a": 5.46, "b": 13.506, "c": 5.561}, "sites": [["Sn", "8e", 0.0476, 0.1505, 0.4651], ["C", "4a", 0, 0, 0], ["O", "4c", 0.25, 0.25, 0.2504], ["N", "8e", 0.1231, 0.0665, 0.0874]], "relaxed_in": "r²SCAN", "starting_structure": "a calculated one from the Materials Cloud three-dimensional crystals database, as copied in the data set Massive Atomic Diversity"}, "ground_state": {"method": "r²SCAN", "program": "our DFT code", "energy_above_hull_meV_per_atom": 78, "magnetic_order": "none"}, "notes_on_the_results": {"notes": ["Aligned by the mean electrostatic potential, HSE06's valence-band top lies 0.24 eV below r²SCAN's, and its conduction-band bottom 0.19 eV above r²SCAN's, whose gap is 1.56 eV with the supercell's settings. These values leave out spin–orbit coupling, which hardly changes the ground state's gap. Unless it is said below, a deep level stays put while those edges move, so its depth changes by that edge's shift.", "At a charge of +2, its 4 nearest Sn (at first 2.11 to 2.35 Å away) move about 0.3 Å outwards. At a charge of +1, with one unpaired electron and 65% of the atoms' spin on two Sn, its 4 nearest Sn (at first 2.11 to 2.35 Å away) move by up to 0.2 Å outwards and 0.2 Å inwards. At a charge of 0, its 4 nearest Sn (at first 2.11 to 2.35 Å away) move by up to 0.1 Å outwards and 0.3 Å inwards.", "By these energies the crystal can't form from N₂ and O₂ at 1000 K and 1 bar (−1.03 eV for N and −1.10 eV for O), so, of the growths that its competing phases allow, the one that needs the least of those gases is taken, whether or not it is the best. These energies put the crystal 73 meV per atom above its competing phases of other formulas, so it is taken as level with them, which narrows the chemical potentials' range or fixes them.", "At a charge of +1 the defect can capture an electron from the conduction-band bottom, which frees 1.42 eV. The atoms then move, by 3.3 amu^½ Å in mass-weighted distance, and give 0.53 eV to phonons, so the emission peaks at 0.89 eV. Of that relaxation, 0.23 eV is the correction for the cell's size, mostly for the ions' polarisation beyond it. The motion and its forces are only those within the cell. By the forces that set off that motion, the phonons' mean energy is 63 meV, and so the Huang–Rhys factor is 8.4. That makes the band 0.43 eV wide at half its height in the cold, and 0.47 eV at 300 K. The two states' parabolas cross 0.37 eV up, which is the classical barrier to capture without light. Any error in HSE06's gap passes into these energies. Stiff modes rule the phonons' mean energy, and far softer ones the atoms' motion, so that Huang–Rhys factor can't be trusted. In our tests in GaN, this method's emission peaks were 0.15 to 0.9 eV too low.", "No run was made at a negative charge, since the search stops where PBEsol shows no level of the defect's own for more electrons, so such a state isn't ruled out.", "With the Fermi level at the conduction-band bottom, N on O's site and a distant vacancy of N together cost 0.7 eV less, so there this vacancy may turn into such a pair.", "No growth is in equilibrium with so unstable a crystal. Its own atoms' chemical potentials are on average 0.07 eV higher than those that are used, and one element's may be many times that, which would shift the formation energies, but not the levels.", "The charge +1 is stable by only 0.09 eV, which is within this method's error, so it may not be stable at all."]}, "run_times": {"this_property": ["Our DFT code, r²SCAN single point (24 atoms, 24 k-points): 17 s on 4 vCPUs (AMD EPYC).", "Our DFT code, HSE06 single point with band energies (24 atoms, 24 k-points, bands at 3 k-points): 3.6 min on 16 vCPUs (AMD EPYC).", "Our DFT code, r²SCAN single point with band energies (24 atoms, 64 k-points, bands at 4 k-points): 27 s on 4 vCPUs (AMD EPYC).", "Our DFT code, r²SCAN DFPT Γ-point phonons, permittivity and Born charges with their ground state (24 atoms, 40 k-points, further k-points of its own for the field's response): 1.8 min on 16 vCPUs (AMD EPYC).", "Our DFT code, r²SCAN DFPT Γ-point phonons with their ground state (24 atoms, 168 k-points): 3.5 min on 16 vCPUs (AMD EPYC).", "pydefect, finite-size charge corrections, 7 runs: 3 to 4 s each on 4 vCPUs (AMD EPYC), summing to 22 s.", "Its runs, timed or not, include those on the perfect crystal, and any on an element, but not those behind its hull of competing phases."]}}